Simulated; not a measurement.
{"formula": "Ca3CuGe3", "space_group": "C2/m", "property": "electric field gradients and quadrupole couplings", "method": {"name": "r²SCAN", "program": "dft", "known_error": "In our tests on 74 crystals, 83 quadrupole couplings of various elements lay typically 10% from the measured ones, and within 25% four times in five, though small ones can be far off."}, "notes": ["The gradients are for atoms at rest. Vzz is the tensor's principal value of largest size. A coupling is the size of eQVzz/h, for the isotope's tabulated quadrupole moment Q (Stone, IAEA, INDC(NDS)-0833, 2021). A site's number counts its element's sites in the structure's order."], "caution": "Some of these results are doubtful; see the notes after them.", "structure": {"cell": {"a": 10.599, "b": 4.41, "c": 14.233, "beta": 110.96}, "sites": [["Ca", "4i", 0.0435, 0, 0.3849], ["Ca", "4i", 0.0982, 0, 0.9203], ["Ca", "4i", 0.2478, 0, 0.2305], ["Cu", "4i", 0.2488, 0, 0.6031], ["Ge", "4i", 0.3691, 0, 0.4577], ["Ge", "4i", 0.3902, 0, 0.9237], ["Ge", "4i", 0.455, 0, 0.7655]], "relaxed_in": "r²SCAN", "starting_structure": "a calculated one from the Alexandria database"}, "values": {"sites": {"Ca1": {"Vzz_1e21_V_per_m2": 1.23, "asymmetry": 0.12, "isotope": "43Ca", "quadrupole_coupling_size_MHz": 1.22, "highest_NQR_line_MHz": 0.26}, "Ca2": {"Vzz_1e21_V_per_m2": -0.72, "asymmetry": 0.36, "isotope": "43Ca", "quadrupole_coupling_size_MHz": 0.713, "highest_NQR_line_MHz": 0.151}, "Ca3": {"Vzz_1e21_V_per_m2": 1.01, "asymmetry": 0.87, "isotope": "43Ca", "quadrupole_coupling_size_MHz": 0.999, "highest_NQR_line_MHz": 0.197}, "Cu": {"Vzz_1e21_V_per_m2": 3.24, "asymmetry": 0.19, "Vzz_axis": "towards a neighbouring Ge", "isotope": "63Cu", "quadrupole_coupling_size_MHz": 17.2, "highest_NQR_line_MHz": 8.66}, "Ge1": {"Vzz_1e21_V_per_m2": 8.84, "asymmetry": 0.2, "isotope": "73Ge", "quadrupole_coupling_size_MHz": 41.9, "highest_NQR_line_MHz": 6.96}, "Ge2": {"Vzz_1e21_V_per_m2": 8.83, "asymmetry": 0.89, "isotope": "73Ge", "quadrupole_coupling_size_MHz": 41.9, "highest_NQR_line_MHz": 6.51}, "Ge3": {"Vzz_1e21_V_per_m2": 11.3, "asymmetry": 0.21, "isotope": "73Ge", "quadrupole_coupling_size_MHz": 53.6, "highest_NQR_line_MHz": 8.9}}}, "ground_state": {"method": "r²SCAN", "program": "dft", "energy_above_hull_meV_per_atom": 0, "magnetic_order": "none"}, "notes_on_the_results": {"notes": ["By Löwdin's projections, Cu's d orbitals hold 9.72 electrons, and dxy + dx²−y² − (dxz + dyz)/2 − dz² is −0.01, with z along the axis of Vzz. These counts move charge from anions to cations, so they compare only between sites with like neighbours, and to about 0.03 electron. A positive imbalance makes Vzz more positive, but uneven p orbitals, which aren't counted, often outweigh it.", "At Ca1, Ca2, Ca3, Ge1, Ge2 and Ge3, a coarser mesh of k-points may change the gradient by up to a quarter, or by 0.04 × 10²¹ V/m² where it is small.", "Where the asymmetry is near 1, Vzz's sign and axis say little."]}, "run_times": {"this_property": ["r²SCAN single point with electric field gradients, 2 runs (14 atoms): 17 s (288 k-points) and 34 s (735 k-points) on 16 vCPUs (AMD EPYC).", "r²SCAN single point (14 atoms, 288 k-points): 24 s on 16 vCPUs (AMD EPYC).", "Together these used 20 vCPU-minutes."]}}